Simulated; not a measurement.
{"formula": "LaMn4O(BO3)3", "space_group": "Cm", "property": "refractive index and optical absorption", "method": {"name": "r²SCAN+U by independent particles, moved to HSE06's gap, without excitons, local fields, phonons or spin–orbit coupling", "program": "dft", "known_error": "We have no test on magnets, and in our tests on 54 other crystals with direct gaps over 1.2 eV, it missed the refractive index measured below the gap by 3% on average."}, "notes": ["In a magnet one shift for all transitions is crude, and those within an ion's own shell, which colour many such crystals, are missing. r²SCAN+U misplaces the f levels of La, so the transitions from or to them are unreliable.", "The onsets share the error of HSE06's gap. In our tests on eight chalcogenides of divalent manganese, HSE06 missed the measured gap by 0.3 eV on average, and was about 1 eV too narrow in the one oxide.", "The remaining notes are on the crystal's structure and ground state.", "In our tests on oxides of divalent Mn or Ni, the gap in r²SCAN with a U was mostly too narrow, by up to 1.8 eV.", "r²SCAN+U can choose the wrong magnetic order, or give one to a crystal that really has none."], "structure": {"cell": {"a": 7.816, "b": 15.512, "c": 3.447, "beta": 100.25}, "sites": [["La", "2a", -0.0022, 0, -0.0017], ["Mn", "4b", 0.1557, 0.3845, 0.3476], ["Mn", "4b", 0.2968, 0.1783, 0.6775], ["B", "2a", 0.3994, 0, 0.7248], ["B", "4b", 0.4762, 0.3011, 0.1058], ["O", "2a", 0.2223, 0, 0.6032], ["O", "2a", 0.799, 0, 0.4152], ["O", "4b", 0.129, 0.1532, 0.1115], ["O", "4b", 0.3212, 0.3353, 0.9133], ["O", "4b", 0.478, 0.2235, 0.2974], ["O", "4b", 0.4852, 0.0776, 0.7835]], "relaxed_in": "r²SCAN+U (U = 1.7 eV on Mn)", "starting_structure": "a calculated one from the Open Quantum Materials Database"}, "values": {"refractive_index_at_long_wavelengths": 1.83, "electronic_permittivity": 3.35, "refractive_index_at_589_nm": 1.86, "refractive_index_at_589_nm_by_polarisation": {"at 8° from c": 1.84, "along b": 1.85, "nearly perpendicular to the bc plane": 1.88}, "birefringence_at_long_wavelengths": 0.042, "birefringence_at_589_nm": 0.046, "abbe_number": 42, "onset_of_direct_absorption_at_1_per_μm_eV": 4.45, "onset_above_band_gap_eV": 0.61, "onset_of_direct_absorption_at_10_per_μm_eV": 5.81, "direct_absorption_at_589_nm_per_μm": 0, "efficiency_of_an_ideal_solar_cell_0.5_μm_thick_by_direct_absorption_percent": 0.0}, "ground_state": {"method": "r²SCAN+U", "program": "dft", "energy_above_hull_meV_per_atom": 40, "magnetic_order": "antiferromagnetic"}, "notes_on_the_results": {"notes": ["Every transition is moved up by 0.95 eV, which makes the least direct gap 4.05 eV, as in HSE06. The band gap in HSE06 is 3.85 eV, and without phonons nothing is absorbed between the two.", "The transition across r²SCAN+U's least direct gap, at Γ, is weak: its Kane energy 2|p|²/m is 0.01 eV, as a mean over polarisations. The first transition at that point whose mean Kane energy is 1 eV or more lies 1.92 eV higher.", "Direct absorption that is under 1 per μm, but can still matter in a thick piece, begins at the least direct gap of 4.05 eV.", "Some polarisation reaches 1 per μm at 4.38 eV, and at 4.89 eV all of them do, a spread of 0.52 eV. The first polarisation lies along b and the last at 4° from c, 90° apart. In between, the strongest absorption falls back to 1.4 per μm, at 4.68 eV.", "Up to 11 eV, the mean ε₂, smoothed by 0.1 eV, has a peak of 3.9 at 9.3 eV."]}, "run_times": {"this_property": ["HSE06 single point with band energies (18 atoms, 45 k-points, bands at 5 k-points, spin-polarised): 96 s on 16 vCPUs (AMD EPYC).", "r²SCAN+U single point with independent-particle optics, 2 runs (18 atoms, 192 k-points, spin-polarised): 1.7 min (1 k-point for the optics, 59 empty bands) and 14 min (80 empty bands, k·p interpolation between the k-points) on 16 vCPUs (AMD EPYC).", "Together these used 4.7 vCPU-hours."]}}